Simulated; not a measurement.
{"formula": "VMoO5", "space_group": "Cm", "property": "lattice thermal conductivity", "of": {"temperature_K": 600}, "method": {"name": "the phonons' Boltzmann equation with three-phonon, four-phonon and isotope scattering but none by spins, and wave-like tunnelling between branches, on forces from r²SCAN+U", "program": "The DFT code, phono3py 4.13 and FourPhonon 1.3, with our own scripts for the force constants", "known_error": "In our test of r²SCAN near 300 K on 7 crystals with such strongly damped phonons, it was typically a factor of 1.4 from the measured value, and mostly too low. None of those was a metal or a magnet, or held hydrogen."}, "notes": ["The crystal is taken as perfectly ordered, and any mixing of its elements on one kind of site, as in a solid solution, would usually lower the conductivity, and greatly if their masses differ widely.", "The conductivity is a mean over directions, for the perfect lattice as it is at 0 K, whether or not that survives to this temperature.", "The force constants were fitted to the forces in 100 randomly displaced supercells, with Born charges found by perturbation theory with PBEsol+U, on the crystal as relaxed in that, with a U of 4.38 eV on Mo and 2.4 eV on V.", "The strongest bonds set the cubic forces' share, which says little of a loosely held atom.", "The carriers' medians are weighted by the heat that each mode carries, and that of the free path needn't be the product of the other two. These medians follow whichever modes still carry the heat, so more scattering can raise them.", "The carriers' speed along a direction is only its part that way, and the figures that name no direction are of the mean.", "Branches are counted from the lowest at each wavevector.", "The phonons' mesh has 1,890 wavevectors, and a listed mode's share of the heat is that of all its equivalent wavevectors together. The modes nearest Γ also stand for the longer waves that the mesh misses, so their shares, and those of the lowest frequencies, depend on the mesh. The four-phonon rates are sampled at random, so the lifetime and share of a mode that is scattered mostly that way can be far off.", "Tunnelling between branches is in the conductivity, and is left out of the shares of the heat and of the medians.", "The grains' walls are taken to scatter every phonon. The values by axis within one grain have the bulk crystal's tunnelling.", "The heat capacity and the diffusivity too are the vibrations' alone.", "Wavevectors q are in the reciprocal axes of the conventional cell.", "The remaining notes are on the crystal's structure and ground state.", "r²SCAN+U can choose the wrong magnetic order, or give one to a crystal that really has none.", "A U can give moments to a compound with one d electron that really has none, as it does the metal SrVO₃, and VO₂, whose ions really pair."], "caution": "Some of these results are doubtful; see the notes after them.", "values": {"conductivity_W_per_m_K": 3.8, "conductivity_by_axis_W_per_m_K": {"a": 2.9, "b": 6.3, "c": 2.8}, "principal_conductivities_W_per_m_K": [2.0, 3.0, 6.3], "isotopically_pure_conductivity_W_per_m_K": 3.8, "conductivity_in_100_nm_grains_W_per_m_K": 3.1, "conductivity_by_axis_within_one_100_nm_grain_W_per_m_K": {"a": 2.2, "b": 5.3, "c": 2.4}, "frequency_below_which_heat_is_carried_in_100_nm_grains_cm-1": {"50%": 91, "90%": 396}, "percent_of_heat_by_the_lowest_three_branches_in_100_nm_grains": 73, "lattice_thermal_diffusivity_mm2_per_s": 1.2, "isochoric_heat_capacity_MJ_per_m3_K": 3.1, "heat_carriers": {"median_free_path_nm": 12, "median_speed_km_per_s": 3.3, "median_lifetime_ps": 3.0, "percent_of_heat_capacity_that_carries_half_the_heat": 1.0}, "heat_carriers_along_the_best_direction": {"median_speed_km_per_s": 3.5, "median_lifetime_ps": 2.4, "percent_of_heat_capacity_that_carries_half_the_heat": 0.8}, "heat_carriers_along_the_worst_direction": {"median_speed_km_per_s": 2.1, "median_lifetime_ps": 5.4, "percent_of_heat_capacity_that_carries_half_the_heat": 0.26}, "frequency_below_which_heat_is_carried_cm-1": {"50%": 75, "90%": 338}, "percent_of_heat_by_frequency_cm-1": {"0 to 100": 65, "100 to 200": 18, "200 to 300": 5, "300 to 400": 4, "400 to 500": 1, "500 to 600": 3, "over 600": 4}, "percent_of_heat_by_branch": {"1": 27, "2": 28, "3": 23, "4": 3, "5": 2, "6": 1, "7 to 21": 17}, "modes_that_carry_the_most_heat": [{"branch": 2, "at": "q = (0, 1/15, 0)", "equivalent_wavevectors": 2, "frequency_cm-1": 23, "speed_km_per_s": 3.9, "lifetime_ps": 60, "percent_of_heat": 2.5}, {"branch": 3, "at": "q = (1/7, 0, 0)", "equivalent_wavevectors": 2, "frequency_cm-1": 31, "speed_km_per_s": 4.6, "lifetime_ps": 34, "percent_of_heat": 2.3}, {"branch": 2, "at": "q = (1/7, 0, 0)", "equivalent_wavevectors": 2, "frequency_cm-1": 24, "speed_km_per_s": 3.4, "lifetime_ps": 54, "percent_of_heat": 2.0}, {"branch": 3, "at": "q = (1/7, 1/15, 0)", "equivalent_wavevectors": 4, "frequency_cm-1": 62, "speed_km_per_s": 7.5, "lifetime_ps": 6.0, "percent_of_heat": 1.8}, {"branch": 2, "at": "q = (0, 0, 1/9)", "equivalent_wavevectors": 2, "frequency_cm-1": 24, "speed_km_per_s": 3.0, "lifetime_ps": 55, "percent_of_heat": 1.5}, {"branch": 1, "at": "q = (0, 1/15, 0)", "equivalent_wavevectors": 2, "frequency_cm-1": 17, "speed_km_per_s": 3.2, "lifetime_ps": 50, "percent_of_heat": 1.5}, {"branch": 2, "at": "q = (1/7, 0, −1/9)", "equivalent_wavevectors": 2, "frequency_cm-1": 20, "speed_km_per_s": 3.3, "lifetime_ps": 49, "percent_of_heat": 1.5}, {"branch": 1, "at": "q = (1/7, 1/15, −1/9)", "equivalent_wavevectors": 4, "frequency_cm-1": 27, "speed_km_per_s": 3.4, "lifetime_ps": 25, "percent_of_heat": 1.4}], "heat_capacity_weighted_anharmonic_linewidth_percent_of_frequency": 5.7, "cubic_forces_at_classical_thermal_displacements_percent_of_harmonic": 22, "four_phonon_percent_of_heat_carrying_phonons_scattering": 17, "tunnelling_percent_of_conductivity": 15}, "structure": {"cell": {"a": 9.396, "b": 3.748, "c": 6.48, "beta": 131.94}, "sites": [["V", "2a", 0, 0, 0], ["Mo", "2a", 0.1272, 0, 0.675], ["O", "2a", 0.0494, 0, 0.3445], ["O", "2a", 0.2147, 0, 0.1134], ["O", "2a", 0.4149, 0, 0.9339], ["O", "2a", 0.6853, 0, 0.7521], ["O", "2a", 0.916, 0, 0.619]], "relaxed_in": "r²SCAN+U (U = 1 eV on V and 2.7 eV on Mo)", "starting_structure": "a calculated one from the Materials Project"}, "ground_state": {"method": "r²SCAN+U", "program": "dft", "energy_above_hull_meV_per_atom": 64, "magnetic_order": "antiferromagnetic"}, "notes_on_the_results": {"notes": ["The direction of the lowest principal value lies 20° from the normal to a and b.", "The forces are those of the antiferromagnetic state that was calculated, at 0 K. Its spins or orbitals then have less symmetry than the crystal, so the fit averages the force constants over their domains, and misses the harmonic forces by 2.1%. Heat that the spins carry is left out, and so is their scattering of phonons. That scattering would lower the lattice's part, above all where the spins are disordered. In our test at 300 K, MnF₂, MnO and MnTe, and NiO and Fe₂O₃ with a U, came out at 0.7 to 1.4 times their measured conductivities, but Cr₂O₃ at 3.4 times.", "The conductivity would be 20% higher without four-phonon scattering, and 1% lower in the relaxation-time approximation.", "Our own correction for the longest sound waves, which phono3py's mesh samples poorly, gives 9% of the conductivity.", "Tunnelling isn't calculated again for the mean values without four-phonon scattering, with one isotope of each element and in grains, but is held at 0.57 W/(m K).", "By the fitted force constants, the lowest optical mode at Γ is 121 cm⁻¹, moving the atoms mostly along b, with 54% of its kinetic energy on Mo, 30% on V and 16% on O; and the lowest mode of the waves that double the cell, at q = (0, 0, 1/2), is 63 cm⁻¹, with 45% of its kinetic energy on Mo, 31% on O and 23% on V.", "At 600 K its phonons are strongly damped. Heat then also shifts their frequencies, which is left out, and can change the value by a third or more.", "A separate calculation of its harmonic spectrum, by frozen waves, found no imaginary mode at its own wavevectors.", "The remaining notes are on the crystal's structure and ground state.", "The crystal lies 64 meV per atom above another structure of this formula, one from our own calculations in space group P4/n.", "Another structure of this formula, one from the Materials Project in space group P4/n, lies 45 meV per atom below the crystal."]}, "run_times": {"this_property": ["Drawing of randomly displaced supercells: 2 s on 4 vCPUs (AMD EPYC).", "r²SCAN+U single point, 104 runs (spin-polarised): from 16 s (42 atoms, 12 k-points) to 3.2 min (70 atoms, 12 k-points) on 16 vCPUs (AMD EPYC), summing to 78 min.", "PBEsol+U single point, 4 runs (14 atoms, spin-polarised): from 10 s (40 k-points, light settings) to 16 s (60 k-points) on 4 vCPUs (AMD EPYC), summing to 51 s.", "PBEsol+U single point (14 atoms, 270 k-points, spin-polarised): 23 s on 16 vCPUs (AMD EPYC).", "PBEsol+U search for the lowest filling of the orbitals, 2 runs (14 atoms, 18 k-points, spin-polarised, light settings): 7 s each on 4 vCPUs (AMD EPYC).", "PBEsol+U relaxation (14 atoms, 60 k-points, spin-polarised, 8 steps): 17 s on 16 vCPUs (AMD EPYC).", "PBEsol+U single point with band energies, 2 runs (14 atoms, 270 k-points, spin-polarised): 22 s (bands at 30 k-points) and 35 s (bands at 203 k-points) on 16 vCPUs (AMD EPYC).", "PBEsol+U DFPT permittivity and Born charges with their ground state (14 atoms, 144 k-points, 288-point k-mesh for the field's response in a reduced basis, 960-point k-mesh for the sum of the electric susceptibility, spin-polarised): 7.2 min on 16 vCPUs (AMD EPYC).", "phono3py and FourPhonon, phonon Boltzmann transport with three-phonon scattering and randomly sampled four-phonon processes, after a fit of force constants to given forces (7 atoms, 1,890 three-phonon q-points): 7.4 min on 16 vCPUs (AMD EPYC).", "Together these used 25 vCPU-hours."]}}